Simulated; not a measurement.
{"material": "amorphous SiO₂/largely crystalline HfO₂ with an oxide layer of 75% Yb and 25% In", "family": "dipole layers between amorphous silica and largely crystalline hafnia", "design": {"dopant": "Yb", "codopant": "In", "share": 25}, "added_cations_1e14_per_cm2": {"In": 1.81, "Yb": 5.44}, "method": "Learned potentials made this structure. NEP89 quenched the two films, and PET-MAD relaxed them, and then, with every mass set to 25 u, melted the middle of the stack at 5000 K, held it at 3200 K for 4.5 ps, cooled it to 1400 K in 9 ps and then to 100 K, and relaxed it. r²SCAN in VASP at 420 eV (PAW, Γ point, dipole correction) then relaxed it for up to 12 steps, towards 0.12 eV/Å. Atoms tagged 0 stayed where the potentials put them, and those tagged 2 moved as one body. A threshold shift is the vacuum step of a blank, which is the same stack with a layer of HfO₂, less this stack's. The learned potential is poor for open 4f shells, so it melted Lu in place of Yb, and only the DFT relaxation tells the two apart. There Yb is trivalent, with its 4f electrons held in the core, so their levels are left out of the gap. Our DFT code has no PAW file of Eu, Gd or Yb with 4f in the core, so VASP calculated these cells. The undoped ones are our DFT code's.", "check_against_measurements": "This method missed its check: for six elements, differences between mean shifts were 0.32 V off, where 0.25 was allowed and predicting no change gives 0.44. That supports a large change's direction, and not its size. The other quantities are unchecked. No measured shift was compared for In. No measured shift was compared for Yb.", "limits": "There is no silicon channel, gate metal or fixed charge, and the layer was put at the interface by hand. The potentials have no explicit long-range electrostatics. PET-MAD's energies favour large dipoles more than r²SCAN's do, so it probably exaggerates differences between layers. The slab's free faces can set its gap. The melt's height is fixed by an assumed volume for each oxide, which the added thickness mostly repeats.", "note": "This is one small glass. Its step scatters from glass to glass by 0.6 to 1.2 V, depending on the layer, so only the mean of many is a prediction. A state's shares are of its weight inside VASP's PAW spheres, and another division would give other shares.", "zero_of_the_shifts": "The blank only adds HfO₂ to HfO₂, which should shift nothing, yet its vacuum step lies 0.26 ± 0.05 V from that of the stack with no layer, for an unknown cause. So the zero of these shifts is unsure by about that much, and those from the blank were mostly more negative than the measured ones. This layer's mean shift is negative from the blank and positive from the stack with no layer, so the calculation doesn't show which way it moves a threshold.", "threshold_shift_of_all_cells_V": {"mean": -0.165, "standard_error": 0.072, "cells": 125, "mean_from_the_stack_with_no_layer": 0.103}, "r2SCAN": {"vacuum_step_hafnia_less_silica_eV": -1.132, "slab_gap_eV": 1.874, "highest_filled_state_shares": {"O": 0.92, "Si": 0.0, "Hf": 0.06, "Yb": 0.02, "In": 0.01}, "lowest_empty_state_shares": {"O": 0.43, "Si": 0.03, "Hf": 0.0, "Yb": 0.0, "In": 0.53}, "threshold_shift_V": -0.439, "largest_force_left_eV_per_angstrom": 1.645, "dopants": {"In": {"effective_coordination_number": 3.7, "oxygen_bond_angstrom": 2.094, "share_of_its_oxygens_on_Si": 0.89, "share_of_its_oxygens_on_Hf": 0.33}, "Yb": {"effective_coordination_number": 5.24, "oxygen_bond_angstrom": 2.2, "share_of_its_oxygens_on_Si": 0.46, "share_of_its_oxygens_on_Hf": 0.54}}, "Si_O_Si_bridges": 39, "oxygens_on_one_Si": 19, "O_O_bonds": 0}, "structure_from_the_learned_potentials": {"cell_angstrom": [10.5, 10.5, 29.0], "elements": "O Si Si O O Si Si O O Si O O O O O O Si Si O O O O O Si O O O O O Si O O Si Si Si O O O O O Si O Si O O Si O Si O O O O O O Si Si Si O Si O Si O O O O O Si Si Si O O O O O O O Hf O O Hf Hf O Hf O Hf O O Hf O O O Hf O O Hf O Hf O O Hf O O O O Hf O O O Hf Hf O O O Hf O Hf O Hf O O O Hf O Hf O Hf O O O Hf O O Hf O O Hf O Hf O O O Hf O O Yb O O O O Yb O O Yb In Yb In O O Yb O O O O Yb", "tags": "01110110100100100000110011110000010110001101001101000110001101001101100012212112121121211212222111121122221221122221211121122112121112212211212211111111111111111111", "positions_angstrom": [[3.617, 1.126, 7.33], [8.315, 9.667, 13.984], [6.485, 1.585, 10.897], [7.512, 0.815, 9.882], [2.63, 7.328, 5.503], [7.5, 6.119, 11.514], [3.427, 1.125, 11.233], [6.095, 4.151, 5.74], [3.693, 6.207, 16.511], [1.507, 3.139, 6.126], [9.418, 0.23, 5.957], [1.794, 8.16, 9.971], [2.141, 4.634, 5.887], [0.182, 6.115, 5.949], [6.036, 2.929, 10.113], [10.441, 2.784, 5.793], [6.279, 2.517, 5.93], [1.749, 6.162, 6.279], [7.219, 9.412, 6.808], [8.988, 1.961, 7.88], [8.872, 6.998, 11.406], [9.789, 3.086, 12.411], [2.459, 2.173, 5.229], [8.832, 9.543, 6.909], [6.242, 6.496, 10.572], [2.708, 10.168, 11.555], [7.866, 4.562, 11.361], [9.344, 2.6, 19.501], [9.32, 8.074, 6.513], [2.61, 7.685, 8.598], [4.846, 8.746, 6.27], [6.202, 2.205, 7.529], [6.778, 5.261, 6.73], [0.53, 8.041, 16.563], [9.443, 6.507, 6.885], [10.098, 0.931, 10.369], [10.112, 9.38, 16.531], [1.699, 2.822, 7.721], [9.465, 6.393, 8.516], [7.808, 2.2, 5.478], [3.988, 0.808, 16.861], [4.322, 8.26, 10.99], [3.26, 8.761, 6.046], [7.27, 2.129, 12.209], [5.09, 1.649, 5.213], [9.194, 1.832, 6.255], [2.919, 1.509, 9.748], [2.77, 8.574, 11.402], [9.324, 9.931, 8.408], [7.054, 6.33, 13.084], [3.969, 6.852, 8.912], [2.619, 8.9, 7.524], [6.53, 4.688, 8.23], [2.147, 7.634, 12.483], [6.844, 5.272, 14.348], [3.077, 2.262, 8.357], [6.088, 8.315, 7.176], [6.265, 6.781, 6.686], [8.248, 3.411, 12.468], [7.195, 9.809, 12.836], [3.602, 1.123, 5.699], [2.742, 3.829, 15.367], [8.343, 5.433, 6.386], [1.749, 6.509, 7.886], [5.064, 0.84, 11.232], [9.958, 6.794, 16.381], [5.746, 3.326, 8.607], [9.006, 0.894, 9.199], [5.171, 7.458, 9.87], [5.972, 8.356, 8.808], [3.092, 10.142, 5.196], [4.138, 3.494, 8.457], [1.672, 8.152, 15.476], [0.212, 7.94, 21.78], [0.26, 9.692, 23.735], [6.351, 9.64, 20.147], [1.626, 9.69, 22.26], [0.789, 5.594, 14.473], [9.378, 8.472, 13.791], [6.875, 2.683, 22.279], [5.642, 7.788, 19.648], [5.464, 0.938, 21.79], [0.737, 4.406, 16.06], [3.965, 0.73, 18.51], [9.467, 4.434, 23.371], [4.319, 6.203, 20.031], [8.319, 9.688, 23.8], [5.588, 4.574, 19.659], [9.581, 6.252, 19.335], [7.986, 4.433, 21.992], [6.334, 2.726, 20.131], [6.875, 6.184, 22.278], [3.062, 9.688, 23.795], [8.321, 6.187, 23.8], [1.626, 2.689, 22.258], [1.344, 9.704, 20.184], [0.101, 8.069, 19.699], [4.069, 4.398, 18.375], [7.563, 6.098, 15.534], [6.878, 9.685, 22.274], [2.566, 0.868, 16.052], [6.849, 7.863, 17.894], [5.505, 2.683, 23.751], [5.459, 4.433, 21.792], [1.625, 6.19, 22.26], [2.741, 7.94, 21.976], [6.84, 6.146, 20.064], [7.989, 7.935, 21.987], [9.465, 7.936, 23.37], [2.927, 6.288, 18.551], [9.533, 4.203, 17.421], [5.461, 7.929, 21.792], [8.32, 2.683, 23.804], [9.467, 0.937, 23.369], [5.506, 6.182, 23.751], [2.743, 1.978, 14.233], [0.209, 4.439, 21.779], [0.324, 0.949, 19.598], [4.555, 8.015, 14.4], [8.885, 1.327, 16.684], [0.262, 2.689, 23.736], [8.152, 2.661, 17.94], [6.938, 0.994, 18.249], [4.208, 4.437, 23.373], [5.504, 9.686, 23.742], [0.222, 4.421, 19.476], [9.42, 9.595, 19.203], [2.743, 0.938, 21.974], [4.135, 8.034, 18.37], [4.208, 7.936, 23.373], [1.517, 6.148, 20.131], [0.408, 2.7, 15.279], [5.553, 0.905, 19.634], [2.739, 4.442, 21.977], [0.261, 6.187, 23.737], [0.269, 0.785, 15.829], [0.214, 0.943, 21.779], [4.209, 0.936, 23.371], [1.329, 2.731, 20.132], [6.796, 4.322, 17.915], [7.992, 0.936, 21.984], [4.402, 4.162, 16.375], [3.062, 2.689, 23.787], [3.062, 6.19, 23.792], [2.752, 6.851, 14.37], [4.743, 2.236, 16.564], [5.389, 4.775, 14.714], [1.272, 0.652, 13.874], [1.502, 4.816, 17.92], [5.119, 7.961, 16.45], [9.239, 0.513, 14.13], [2.788, 2.227, 12.202], [9.398, 6.554, 14.241], [10.386, 1.152, 12.432], [5.484, 9.906, 14.076], [10.092, 7.625, 9.944], [1.253, 7.764, 18.027], [7.914, 4.096, 13.939], [8.092, 9.869, 17.389], [4.886, 10.056, 16.329], [7.355, 9.448, 15.347], [4.423, 1.145, 13.987], [0.743, 1.115, 17.772], [8.204, 6.053, 17.682]]}, "structure_after_r2SCAN": {"cell_angstrom": [10.5, 10.5, 29.0], "elements": "O Si Si O O Si Si O O Si O O O O O O Si Si O O O O O Si O O O O O Si O O Si Si Si O O O O O Si O Si O O Si O Si O O O O O O Si Si Si O Si O Si O O O O O Si Si Si O O O O O O O Hf O O Hf Hf O Hf O Hf O O Hf O O O Hf O O Hf O Hf O O Hf O O O O Hf O O O Hf Hf O O O Hf O Hf O Hf O O O Hf O Hf O Hf O O O Hf O O Hf O O Hf O Hf O O O Hf O O Yb O O O O Yb O O Yb In Yb In O O Yb O O O O Yb", "tags": "01110110100100100000110011110000010110001101001101000110001101001101100012212112121121211212222111121122221221122221211121122112121112212211212211111111111111111111", "positions_angstrom": [[3.617, 1.126, 7.33], [8.226, 10.61, 13.594], [6.583, 1.611, 11.172], [7.601, 0.874, 10.036], [2.63, 7.328, 5.503], [7.531, 6.663, 11.458], [3.334, 1.324, 11.29], [6.095, 4.151, 5.74], [3.796, 7.086, 16.309], [1.507, 3.139, 6.126], [9.418, 0.23, 5.957], [1.72, 8.336, 9.866], [2.141, 4.634, 5.887], [0.182, 6.115, 5.949], [5.996, 2.762, 10.066], [10.441, 2.784, 5.793], [6.279, 2.517, 5.93], [1.749, 6.162, 6.279], [7.219, 9.412, 6.808], [8.988, 1.961, 7.88], [8.577, 7.74, 11.018], [9.895, 3.582, 11.991], [2.459, 2.173, 5.229], [8.832, 9.543, 6.909], [6.042, 6.762, 10.834], [2.546, 10.396, 11.649], [7.955, 5.14, 11.283], [9.401, 3.483, 19.374], [9.32, 8.074, 6.513], [2.61, 7.685, 8.598], [4.846, 8.746, 6.27], [6.202, 2.205, 7.529], [6.778, 5.261, 6.73], [0.518, 9.047, 16.439], [9.443, 6.507, 6.885], [10.243, 1.021, 10.262], [10.235, 10.464, 16.382], [1.699, 2.822, 7.721], [9.465, 6.393, 8.516], [7.808, 2.2, 5.478], [4.059, 1.746, 16.729], [4.168, 8.641, 10.735], [3.26, 8.761, 6.046], [7.327, 2.738, 12.134], [5.09, 1.649, 5.213], [9.194, 1.832, 6.255], [2.989, 1.48, 9.726], [2.645, 8.827, 11.286], [9.324, 9.931, 8.408], [7.364, 6.923, 13.076], [3.969, 6.852, 8.912], [2.619, 8.9, 7.524], [6.53, 4.688, 8.23], [2.137, 7.782, 12.337], [7.129, 5.8, 14.289], [3.077, 2.262, 8.357], [6.088, 8.315, 7.176], [6.265, 6.781, 6.686], [8.371, 3.933, 12.323], [7.046, 10.879, 12.459], [3.602, 1.123, 5.699], [2.818, 4.728, 15.186], [8.343, 5.433, 6.386], [1.749, 6.509, 7.886], [4.96, 1.072, 11.61], [9.684, 8.081, 16.414], [5.746, 3.326, 8.607], [9.012, 0.971, 9.238], [5.077, 7.594, 9.887], [5.972, 8.356, 8.808], [3.092, 10.142, 5.196], [4.138, 3.494, 8.457], [1.46, 8.885, 15.173], [0.253, 8.853, 21.554], [0.302, 10.605, 23.508], [6.364, 10.531, 19.95], [1.668, 10.603, 22.033], [0.646, 6.426, 14.632], [9.198, 9.376, 13.251], [6.917, 3.596, 22.052], [5.659, 8.691, 19.441], [5.505, 1.851, 21.563], [0.778, 5.064, 15.969], [4.028, 1.575, 18.374], [9.508, 5.347, 23.144], [4.389, 7.117, 19.836], [8.36, 10.6, 23.574], [5.642, 5.472, 19.464], [9.665, 7.108, 19.218], [8.028, 5.346, 21.765], [6.396, 3.631, 19.913], [6.917, 7.097, 22.052], [3.103, 10.601, 23.568], [8.362, 7.1, 23.574], [1.668, 3.602, 22.031], [1.34, 10.643, 19.947], [0.156, 8.983, 19.501], [4.14, 5.33, 18.18], [7.827, 6.624, 15.484], [6.92, 10.598, 22.047], [2.611, 1.88, 15.993], [6.839, 8.768, 17.651], [5.547, 3.596, 23.524], [5.501, 5.346, 21.565], [1.666, 7.103, 22.033], [2.783, 8.853, 21.749], [6.895, 7.062, 19.808], [8.031, 8.848, 21.76], [9.507, 8.849, 23.143], [2.988, 7.183, 18.35], [9.624, 5.079, 17.305], [5.502, 8.842, 21.565], [8.361, 3.596, 23.577], [9.509, 1.85, 23.142], [5.547, 7.095, 23.524], [2.618, 2.794, 14.135], [0.251, 5.352, 21.552], [0.455, 1.97, 19.379], [4.399, 8.94, 14.224], [8.776, 2.269, 16.386], [0.304, 3.602, 23.509], [8.189, 3.519, 17.817], [7.092, 1.811, 18.149], [4.25, 5.35, 23.146], [5.546, 10.599, 23.515], [0.292, 5.358, 19.287], [9.401, 10.355, 18.909], [2.785, 1.851, 21.747], [4.161, 8.935, 18.162], [4.25, 8.849, 23.146], [1.603, 7.063, 19.918], [0.574, 3.542, 14.792], [5.631, 1.808, 19.45], [2.781, 5.355, 21.75], [0.303, 7.1, 23.51], [0.11, 1.765, 15.594], [0.256, 1.856, 21.552], [4.251, 1.849, 23.144], [1.442, 3.643, 19.923], [6.881, 5.172, 17.787], [8.034, 1.849, 21.757], [4.485, 5.015, 16.194], [3.104, 3.602, 23.56], [3.104, 7.103, 23.565], [2.744, 7.553, 14.346], [4.9, 3.145, 16.556], [5.603, 5.502, 14.622], [1.29, 1.257, 13.927], [1.584, 5.71, 17.755], [5.13, 8.883, 16.223], [9.208, 1.377, 13.867], [2.5, 2.491, 12.044], [9.427, 7.636, 14.307], [10.681, 1.696, 12.216], [5.31, 10.872, 13.832], [9.977, 7.963, 9.632], [1.314, 8.7, 17.832], [8.066, 4.56, 13.83], [8.113, 10.708, 17.113], [4.914, 10.984, 16.134], [7.304, 10.28, 14.957], [4.42, 2.231, 13.995], [0.607, 2.374, 17.521], [8.222, 6.958, 17.648]]}, "run_times": ["melt and quench of 2 cells with the learned potential PET-MAD, 64 runs (164 atoms): 4,088 to 6,541 s each on 4 vCPUs (AMD EPYC).", "r²SCAN relaxation in VASP, 127 runs (164 atoms): 902 to 9,894 s each on 16 vCPUs (AMD EPYC, Intel Xeon).", "HSE06 single point in VASP, 4 runs (164 atoms): 1,234 to 2,274 s each on 16 vCPUs (AMD EPYC).", "r²SCAN relaxation in VASP, with no result as it passed its time limit: 24,004 s on 16 vCPUs (AMD EPYC)."]}